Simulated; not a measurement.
{"formula": "AlSiCN", "space_group": "P3m1", "property": "surface energy and band edges", "of": {"face": "(0 1 -1 1)", "terminations": ["half a plane of C, with Si at 1.05 Å beneath it as cut", "half a plane of C, with N at 0.46 Å beneath it as cut"]}, "method": {"name": "r²SCAN on a slab", "program": "dft"}, "notes": ["The cut leaves half of one plane on each side, and a face that ends in a whole plane can have very different values.", "The cut breaks 8.5 Si–C (1.87 Å), 5.7 Al–N (1.90 Å) and 2.8 Al–C (2.00 Å) bonds per nm², for the two new faces together.", "The slab's two sides differ, so its energy and stress are their means, and any pair of numbers is in the order of the terminations.", "The slab is bare and stoichiometric. A learned potential (PET-OMat) chose its cut.", "The remaining notes are on the crystal's structure and ground state.", "The gap in r²SCAN is typically 20 to 30% too narrow, by our tests."], "caution": "Some of these results are doubtful; see the notes after them.", "values": {"mean_surface_energy_J_per_m2": null, "ionisation_energy_eV": null, "electron_affinity_eV": null}, "structure": {"cell": {"a": 3.091, "c": 5.022}, "sites": [["Al", "1a", 0, 0, 0], ["Si", "1b", "1/3", "2/3", 0.4894], ["C", "1a", 0, 0, 0.6011], ["N", "1b", "1/3", "2/3", 0.1293]], "relaxed_in": "r²SCAN", "starting_structure": "a calculated one from the Materials Project", "slab": {"atoms": 80, "thickness_A": 23.6, "surface_cell": {"a": 5.9, "b": 6.18, "gamma": 74.8}}}, "ground_state": {"method": "r²SCAN", "program": "dft", "energy_above_hull_meV_per_atom": 38, "magnetic_order": "none"}, "notes_on_the_results": {"notes": ["As cut, the slab has an electric field inside, from a polar cut or from charge that passes between its sides, and it wasn't relaxed. Another termination of this face needn't have one. Such a field tilts a slab's levels, and makes its energy depend on its thickness. So its figures are unreliable, and none is given as a value."], "on_the_method": {"known_error": "None applies, since it gives no value."}}, "run_times": {"this_property": ["The learned potential PET-OMat, first guess at the structure, which DFT may not use (4 atoms): 9 s on 4 vCPUs (Intel Xeon).", "The learned potential PET-OMat, screening and relaxations of candidate slabs, 5 runs (at most 128 atoms): from 24 s (1 face) to 3.6 min (12 faces) on 16 vCPUs, summing to 7.2 min.", "r²SCAN single point, 10 runs: from 4 s (4 atoms, 252 k-points) to 42 s (32 atoms, 28 k-points, cell with vacuum) on 4 vCPUs, summing to 3.2 min.", "r²SCAN single point, 15 runs: from 15 s (44 atoms, 16 k-points, cell with vacuum) to 78 s (80 atoms, 90 k-points, cell with vacuum) on 16 vCPUs, summing to 9.2 min.", "r²SCAN single point, 4 runs: from 4 s (4 atoms, 256 k-points) to 49 s (4 atoms, 4,950 k-points) on 4 vCPUs, summing to 2.0 min.", "r²SCAN relaxation in a fixed cell, 4 runs (cell with vacuum): from 10 s (44 atoms, 12 k-points, 4 steps) to 43 s (28 atoms, 84 k-points, 3 steps) on 16 vCPUs, summing to 1.8 min.", "HSE06 single point with band energies (4 atoms, 144 k-points, bands at 3 k-points): 6 s on 16 vCPUs (Intel Xeon).", "r²SCAN single point with band energies, 2 runs (4 atoms, bands at 1 k-point): 3 s (196 k-points) and 5 s (144 k-points) on 4 vCPUs.", "r²SCAN single point with band energies (44 atoms, 16 k-points, bands at 38 k-points, cell with vacuum): 18 s on 16 vCPUs (AMD EPYC).", "HSE06 single point, 2 runs (28 atoms, cell with vacuum): 11 s (9 k-points) and 29 s (28 k-points) on 16 vCPUs (AMD EPYC).", "r²SCAN relaxation in a fixed cell (28 atoms, 12 k-points, cell with vacuum, 5 steps): 26 s on 4 vCPUs (Intel Xeon Platinum 8488C).", "Together these used 5.5 vCPU-hours.", "These runs were for 7 cuts of its faces together."]}}